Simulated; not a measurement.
{"material": "amorphous SiO₂/largely crystalline HfO₂ with an oxide layer of 50% Be and 50% V, at 10.9×10¹⁴ cations/cm²", "family": "thinner and thicker dipole layers between amorphous silica and largely crystalline hafnia", "design": {"dopant": "V", "codopant": "Be", "share": 50, "cations": 12}, "added_cations_1e14_per_cm2": {"Be": 5.44, "V": 5.44}, "method": "Learned potentials made this structure. NEP89 quenched the two films, and PET-MAD relaxed them, and then, with every mass set to 25 u, melted the middle of the stack at 5000 K, held it at 3200 K for 4.5 ps, cooled it to 1400 K in 9 ps and then to 100 K, and relaxed it. r²SCAN at 500 eV (PAW, Γ point, dipole correction) then relaxed it for up to 12 steps, towards 0.12 eV/Å. Atoms tagged 0 stayed where the potentials put them, and those tagged 2 moved as one body. The undoped stacks' and crystalline oxides' values were calculated beforehand in the DFT code, with the same PAW files. A threshold shift is the vacuum step of a blank, which is the same stack with a layer of HfO₂, less this stack's. The blank's layer has as many cations as this one. What HSE06 adds to the blank is taken from a blank with eight. No cell was tested for whether bonds still join the silica to the hafnia.", "check_against_measurements": "At this dose the method failed its check. With La, Al and Y, mean shifts from the blank were 0.37 V off, where predicting no shift gives 0.29, though the three came out in the measured order. From the stack with no layer, which wasn't the check's zero, they were 0.20 V off. The measured values were interpolated or scaled from other doses, and the other elements and quantities are unchecked at this one. No measured shift was compared for Be. No measured shift was compared for V.", "limits": "There is no silicon channel, gate metal or fixed charge, and the layer was put at the interface by hand. The potentials have no explicit long-range electrostatics. PET-MAD's energies favour large dipoles more than r²SCAN's do, so it probably exaggerates differences between layers. The slab's free faces can set its gap. The melt's height is fixed by an assumed volume for each oxide, which the added thickness mostly repeats.", "note": "This is one small glass. Its step scatters from glass to glass by 0.6 to 1.2 V, depending on the layer, so only the mean of many is a prediction. A state's shares are as the DFT code divides it among the atoms, and another division would give other shares.", "zero_of_the_shifts": "The blank only adds HfO₂ to HfO₂, which should shift nothing, yet its vacuum step lies 0.41 ± 0.05 V from that of the stack with no layer, for an unknown cause. So the zero of these shifts is unsure by about that much, and those from the blank were mostly more negative than the measured ones. This layer's mean shift is negative from the blank and positive from the stack with no layer, so the calculation doesn't show which way it moves a threshold.", "threshold_shift_of_all_cells_V": {"mean": -0.042, "standard_error": 0.078, "cells": 124, "mean_from_the_stack_with_no_layer": 0.357}, "r2SCAN": {"vacuum_step_hafnia_less_silica_eV": -1.107, "slab_gap_eV": 2.109, "highest_filled_state_shares": {"O": 0.94, "Si": 0.0, "Hf": 0.04, "V": 0.0, "Be": 0.01}, "lowest_empty_state_shares": {"O": 0.25, "Si": 0.0, "Hf": 0.02, "V": 0.73, "Be": 0.0}, "threshold_shift_V": -0.767, "largest_force_left_eV_per_angstrom": 0.102, "dopants": {"Be": {"effective_coordination_number": 3.31, "oxygen_bond_angstrom": 1.603, "share_of_its_oxygens_on_Si": 0.31, "share_of_its_oxygens_on_Hf": 0.38}, "V": {"effective_coordination_number": 3.84, "oxygen_bond_angstrom": 1.717, "share_of_its_oxygens_on_Si": 0.0, "share_of_its_oxygens_on_Hf": 0.68}}, "Si_O_Si_bridges": 45, "oxygens_on_one_Si": 6, "O_O_bonds": 0}, "structure_from_the_learned_potentials": {"cell_angstrom": [10.5, 10.5, 30.0], "elements": "O O O O Si O O Si O Si O Si O O O O O Si Si O O Si Si Si O Si O O O Si O O O Si Si O O O Si O Si O O Si O Si O O Si O O O O O Si O O O O O O Si O Si Si O O O Si O O Si O O Hf O O O O O Hf O Hf Hf O O O Hf Hf O Hf Hf O O Hf Hf O O O O O O O O O Hf O O Hf Hf O O O O O O O Hf O O O Hf Hf Hf O Hf Hf O O O Hf O O O Hf O O O Hf O Hf O Hf O O V O O O Be O O O O O Be V O Be V V Be O V O O Be O O O Be O O O O O V", "tags": "111010101100111010101010011111110101000001110000000000011001110011110001112212122212112122222111111122121221212212112121112111222212211221112122111111111111111111111111111111111", "positions_angstrom": [[1.536, 4.722, 11.192], [7.907, 8.457, 9.698], [9.626, 3.033, 11.949], [5.884, 2.443, 5.654], [0.173, 1.978, 11.377], [0.564, 1.267, 5.569], [7.054, 2.002, 12.267], [8.22, 1.629, 8.454], [8.622, 6.027, 9.634], [3.171, 4.693, 11.005], [4.979, 0.571, 7.419], [3.121, 4.092, 7.836], [7.381, 9.983, 11.676], [0.817, 9.465, 9.983], [1.358, 6.982, 12.618], [8.508, 2.124, 5.414], [9.642, 8.568, 11.802], [9.2, 8.319, 6.031], [1.498, 8.204, 9.201], [8.0, 7.351, 5.425], [5.749, 0.81, 10.112], [5.835, 0.018, 8.672], [8.087, 8.587, 11.299], [1.862, 1.843, 8.931], [3.276, 1.653, 5.785], [4.485, 7.811, 9.183], [8.201, 1.731, 10.067], [3.364, 4.786, 9.353], [9.742, 5.718, 11.992], [0.762, 6.143, 11.409], [7.466, 4.475, 11.407], [0.814, 6.894, 9.934], [7.012, 6.582, 7.702], [8.278, 5.842, 11.207], [3.934, 6.487, 6.324], [3.032, 8.323, 9.724], [9.583, 1.3, 7.651], [5.411, 6.386, 5.629], [4.66, 1.943, 6.604], [0.157, 7.94, 5.382], [6.974, 6.236, 6.101], [10.027, 0.526, 11.62], [3.048, 1.547, 9.96], [8.053, 3.271, 12.34], [1.915, 0.639, 7.839], [9.534, 1.0, 6.047], [1.792, 3.168, 7.968], [2.84, 7.321, 5.464], [8.152, 7.243, 8.662], [7.395, 0.229, 8.266], [2.162, 9.77, 5.578], [4.149, 7.168, 7.765], [7.429, 4.682, 5.782], [3.195, 5.057, 6.549], [1.643, 8.293, 5.961], [3.81, 0.558, 12.305], [5.21, 7.049, 10.36], [9.048, 9.944, 5.78], [7.467, 2.858, 7.696], [7.557, 7.149, 11.874], [3.673, 5.879, 12.017], [7.083, 0.955, 11.039], [4.41, 3.12, 7.693], [1.981, 0.748, 6.194], [3.166, 1.815, 11.569], [0.526, 2.099, 9.816], [5.45, 9.016, 8.795], [1.608, 1.947, 12.193], [7.337, 3.072, 6.088], [9.196, 7.953, 7.634], [1.437, 8.235, 7.558], [0.326, 9.636, 11.525], [7.52, 0.599, 20.883], [0.471, 8.669, 20.939], [2.19, 0.496, 24.19], [0.437, 6.895, 24.614], [3.413, 3.948, 16.502], [2.193, 9.743, 22.606], [0.414, 0.677, 20.588], [5.691, 9.75, 22.603], [9.189, 0.498, 24.188], [5.69, 7.224, 22.803], [9.267, 9.909, 20.476], [5.69, 0.5, 24.187], [5.344, 6.731, 19.362], [0.98, 2.688, 17.068], [5.69, 1.974, 22.797], [9.174, 4.827, 20.603], [7.441, 8.337, 23.086], [7.441, 4.455, 24.56], [5.69, 5.75, 24.191], [0.442, 3.083, 23.088], [3.941, 4.454, 24.563], [0.343, 3.407, 20.98], [9.583, 5.031, 14.472], [0.591, 2.283, 19.228], [7.358, 3.052, 18.068], [3.927, 0.673, 20.66], [0.998, 4.464, 14.928], [5.744, 7.088, 14.443], [0.44, 4.453, 24.56], [9.191, 7.218, 22.794], [9.039, 1.208, 19.051], [7.443, 6.897, 24.613], [7.342, 8.594, 20.916], [7.441, 3.087, 23.086], [2.19, 7.216, 22.8], [0.217, 6.007, 20.382], [3.939, 8.335, 23.09], [5.502, 4.979, 20.446], [7.44, 9.705, 24.561], [0.439, 9.702, 24.557], [7.562, 3.248, 20.797], [2.19, 1.966, 22.799], [7.456, 5.849, 20.52], [3.951, 8.642, 20.793], [3.938, 6.896, 24.618], [2.223, 8.233, 16.322], [9.191, 1.969, 22.799], [9.169, 4.019, 16.148], [4.097, 3.344, 20.982], [3.893, 2.28, 19.289], [3.94, 3.086, 23.088], [0.588, 7.568, 18.976], [6.12, 9.302, 18.73], [2.167, 10.062, 20.356], [2.19, 5.746, 24.192], [5.69, 4.502, 22.605], [3.939, 1.646, 24.614], [3.941, 9.704, 24.563], [5.628, 10.067, 20.526], [7.439, 1.647, 24.612], [9.188, 9.746, 22.603], [5.89, 1.444, 19.329], [7.178, 7.529, 19.07], [9.191, 4.496, 22.602], [0.44, 1.644, 24.618], [3.902, 5.922, 21.136], [2.12, 5.061, 20.57], [2.43, 6.715, 19.422], [9.19, 5.749, 24.186], [9.681, 3.894, 18.813], [0.441, 8.332, 23.085], [2.192, 4.495, 22.607], [8.367, 6.432, 15.083], [1.946, 3.328, 15.871], [2.209, 3.64, 19.208], [10.426, 1.011, 14.276], [3.966, 8.265, 12.692], [2.778, 7.031, 13.185], [1.595, 9.768, 12.589], [5.962, 5.173, 16.387], [1.639, 9.892, 15.364], [0.775, 7.158, 17.022], [3.826, 8.272, 17.524], [3.89, 7.18, 20.033], [7.52, 1.901, 19.646], [3.037, 7.324, 14.755], [4.472, 8.078, 14.359], [5.025, 9.408, 17.075], [8.446, 4.27, 17.624], [4.525, 7.115, 11.694], [9.146, 8.462, 19.031], [6.693, 6.581, 15.703], [4.943, 4.04, 18.668], [6.642, 7.83, 16.886], [3.255, 9.639, 12.4], [4.444, 0.395, 17.474], [2.372, 1.967, 14.812], [8.15, 5.891, 18.04], [4.784, 4.464, 17.169], [2.227, 1.163, 18.963], [1.646, 9.18, 18.616], [4.788, 9.306, 15.366], [8.185, 3.871, 13.811], [3.787, 3.312, 11.634], [1.436, 0.597, 14.154]]}, "structure_after_r2SCAN": {"cell_angstrom": [10.5, 10.5, 30.0], "elements": "O O O O Si O O Si O Si O Si O O O O O Si Si O O Si Si Si O Si O O O Si O O O Si Si O O O Si O Si O O Si O Si O O Si O O O O O Si O O O O O O Si O Si Si O O O Si O O Si O O Hf O O O O O Hf O Hf Hf O O O Hf Hf O Hf Hf O O Hf Hf O O O O O O O O O Hf O O Hf Hf O O O O O O O Hf O O O Hf Hf Hf O Hf Hf O O O Hf O O O Hf O O O Hf O Hf O Hf O O V O O O Be O O O O O Be V O Be V V Be O V O O Be O O O Be O O O O O V", "tags": "111010101100111010101010011111110101000001110000000000011001110011110001112212122212112122222111111122121221212212112121112111222212211221112122111111111111111111111111111111111", "positions_angstrom": [[1.553, 4.648, 11.164], [7.881, 8.444, 9.696], [9.653, 2.978, 12.02], [5.884, 2.443, 5.654], [0.168, 1.929, 11.374], [0.564, 1.267, 5.569], [7.078, 1.978, 12.276], [8.22, 1.629, 8.454], [8.7, 6.029, 9.573], [3.189, 4.632, 10.993], [4.979, 0.571, 7.419], [3.121, 4.092, 7.836], [7.381, 9.942, 11.68], [0.742, 9.434, 9.903], [1.356, 6.842, 12.672], [8.508, 2.124, 5.414], [9.635, 8.513, 11.778], [9.2, 8.319, 6.031], [1.516, 8.202, 9.186], [8.0, 7.351, 5.425], [5.759, 0.801, 10.122], [5.835, 0.018, 8.672], [8.074, 8.535, 11.295], [1.862, 1.843, 8.931], [3.276, 1.653, 5.785], [4.486, 7.818, 9.175], [8.215, 1.707, 10.072], [3.379, 4.765, 9.351], [9.77, 5.665, 11.903], [0.814, 6.084, 11.382], [7.536, 4.377, 11.198], [0.906, 6.868, 9.94], [7.012, 6.582, 7.702], [8.303, 5.781, 11.116], [3.934, 6.487, 6.324], [3.045, 8.379, 9.713], [9.583, 1.3, 7.651], [5.411, 6.386, 5.629], [4.66, 1.943, 6.604], [0.157, 7.94, 5.382], [6.974, 6.236, 6.101], [10.015, 0.479, 11.596], [3.051, 1.523, 9.945], [8.051, 3.27, 12.288], [1.915, 0.639, 7.839], [9.534, 1.0, 6.047], [1.792, 3.168, 7.968], [2.84, 7.321, 5.464], [8.152, 7.243, 8.662], [7.395, 0.229, 8.266], [2.162, 9.77, 5.578], [4.149, 7.168, 7.765], [7.429, 4.682, 5.782], [3.195, 5.057, 6.549], [1.643, 8.293, 5.961], [3.79, 0.492, 12.288], [5.208, 7.0, 10.314], [9.048, 9.944, 5.78], [7.467, 2.858, 7.696], [7.567, 7.062, 11.809], [3.689, 5.819, 11.996], [7.098, 0.924, 11.048], [4.41, 3.12, 7.693], [1.981, 0.748, 6.194], [3.178, 1.763, 11.553], [0.525, 2.089, 9.818], [5.458, 9.015, 8.796], [1.614, 1.873, 12.162], [7.337, 3.072, 6.088], [9.196, 7.953, 7.634], [1.437, 8.235, 7.558], [0.301, 9.588, 11.46], [7.637, 0.473, 20.514], [0.579, 8.526, 20.545], [2.286, 0.36, 23.798], [0.534, 6.759, 24.223], [3.548, 3.919, 16.182], [2.29, 9.607, 22.214], [0.527, 0.532, 20.229], [5.787, 9.614, 22.211], [9.285, 0.362, 23.796], [5.787, 7.088, 22.412], [9.36, 9.802, 20.092], [5.786, 0.364, 23.795], [5.445, 6.611, 18.99], [1.086, 2.645, 16.74], [5.786, 1.838, 22.405], [9.257, 4.686, 20.216], [7.538, 8.201, 22.694], [7.537, 4.319, 24.168], [5.786, 5.614, 23.799], [0.538, 2.947, 22.696], [4.038, 4.318, 24.171], [0.444, 3.272, 20.597], [9.743, 5.081, 14.191], [0.688, 2.139, 18.86], [7.48, 2.845, 17.658], [4.011, 0.542, 20.272], [1.148, 4.397, 14.59], [5.853, 6.987, 14.149], [0.537, 4.317, 24.168], [9.287, 7.082, 22.402], [9.154, 1.034, 18.682], [7.54, 6.761, 24.221], [7.425, 8.464, 20.543], [7.537, 2.951, 22.694], [2.287, 7.08, 22.408], [0.313, 5.848, 20.009], [4.035, 8.199, 22.698], [5.591, 4.848, 20.078], [7.537, 9.569, 24.169], [0.535, 9.566, 24.165], [7.674, 3.115, 20.409], [2.287, 1.83, 22.407], [7.544, 5.717, 20.182], [4.045, 8.507, 20.401], [4.035, 6.76, 24.226], [2.306, 8.169, 16.206], [9.288, 1.833, 22.407], [9.352, 3.945, 15.815], [4.198, 3.211, 20.591], [3.989, 2.128, 18.874], [4.036, 2.95, 22.696], [0.619, 7.397, 18.642], [6.305, 9.251, 18.357], [2.272, 9.915, 19.967], [2.286, 5.61, 23.8], [5.786, 4.366, 22.213], [4.036, 1.51, 24.222], [4.038, 9.568, 24.172], [5.74, 9.972, 20.163], [7.536, 1.511, 24.22], [9.284, 9.61, 22.211], [5.996, 1.337, 19.033], [7.276, 7.39, 18.722], [9.288, 4.36, 22.21], [0.536, 1.508, 24.226], [3.99, 5.797, 20.752], [2.233, 4.915, 20.182], [2.52, 6.577, 19.022], [9.286, 5.613, 23.794], [9.751, 3.718, 18.449], [0.538, 8.196, 22.694], [2.289, 4.359, 22.215], [8.556, 6.466, 14.856], [2.078, 3.295, 15.57], [2.317, 3.48, 18.841], [10.555, 0.937, 14.244], [3.991, 8.213, 12.582], [2.826, 6.917, 13.16], [1.608, 9.674, 12.448], [6.173, 5.021, 16.072], [1.857, 9.802, 15.146], [0.826, 7.003, 16.688], [4.009, 8.299, 17.285], [3.983, 7.045, 19.648], [7.636, 1.785, 19.246], [3.202, 7.238, 14.67], [4.59, 8.008, 14.2], [5.17, 9.434, 16.799], [8.534, 4.126, 17.244], [4.554, 7.051, 11.658], [9.233, 8.336, 18.67], [6.843, 6.47, 15.385], [5.082, 3.896, 18.302], [6.75, 7.664, 16.588], [3.254, 9.552, 12.295], [4.581, 0.445, 17.173], [2.553, 1.894, 14.599], [8.293, 5.74, 17.746], [4.948, 4.35, 16.819], [2.31, 0.998, 18.565], [1.713, 9.004, 18.203], [5.02, 9.266, 15.101], [8.13, 4.088, 13.648], [3.8, 3.256, 11.63], [1.558, 0.542, 14.009]]}, "run_times": ["melt and quench of 2 cells with the learned potential PET-MAD, 64 runs (177 atoms): 2,160 to 5,797 s each on 4 vCPUs (AMD EPYC, Intel Xeon).", "r²SCAN relaxation, 128 runs (177 atoms): 133 to 955 s each on 16 vCPUs (AMD EPYC, Intel Xeon).", "HSE06 single point, 4 runs (177 atoms): 702 to 1,275 s each on 16 vCPUs (AMD EPYC, Intel Xeon)."]}